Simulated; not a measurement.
{"material": "amorphous La₆₇Mg₂₃Hf₁₀ oxide", "nominal_atomic_percent": {"Hf": 4.11, "La": 27.52, "Mg": 9.45, "O": 58.93}, "how_its_cells_were_made": "The learned potential PET-MAD-S 1.6 cooled 6 melts of about 102 atoms (starting temperature 3300 to 3800 K) at 72 to 83 K/ps, with its pressure corrected to DFT's, to 45% of their starting temperature, and then to 300 K in a few ps. VASP, in r²SCAN+rVV10 without spin, then relaxed each glass's atoms and volume at 0 K. Springs kept the hot anions from pairing. So fast a quench leaves more disorder than a real glass has, and the composition may really crystallise or unmix.", "cell": "Number 1 of 6. One cell's values scatter about the glass's.", "atoms_in_the_cell": {"Hf": 4, "La": 28, "Mg": 10, "O": 60}, "structure": {"method": "A learned potential's quench, last relaxed in r²SCAN+rVV10 by our DFT code.", "cubic_cell_side_angstrom": 11.642, "positions_angstrom": {"Hf": [[0.94, 9.66, 3.82], [5.04, 8.31, 6.05], [9.58, 1.04, 6.55], [10.61, 6.94, 2.03]], "La": [[0.41, 7.29, 7.63], [5.9, 6.38, 10.7], [6.86, 10.77, 7.92], [7.69, 6.78, 7.41], [4.48, 8.47, 1.93], [6.82, 3.03, 7.28], [3.66, 0.5, 7.07], [0.88, 3.28, 7.63], [1.74, 5.73, 10.74], [9.74, 4.5, 5.19], [9.93, 0.09, 2.26], [4.29, 3.09, 9.86], [8.11, 4.06, 1.45], [4.25, 4.15, 1.65], [6.73, 10.8, 4.31], [1.94, 1.11, 1.1], [9.75, 8.25, 10.06], [6.24, 0.91, 1.26], [9.47, 4.52, 9.68], [0.74, 11.56, 9.45], [3.55, 8.97, 9.3], [7.29, 6.95, 3.69], [0.8, 1.42, 4.48], [9.06, 0.61, 10.43], [3.89, 5.67, 7.5], [9.66, 9.05, 5.44], [1.7, 6.27, 4.3], [1.13, 9.07, 0.48]], "Mg": [[3.84, 2.63, 4.67], [3.71, 11.56, 3.74], [3.9, 0.21, 10.45], [6.8, 9.89, 11.05], [8.31, 8.9, 1.41], [6.99, 2.66, 4.13], [5.03, 5.17, 4.48], [11.42, 2.67, 11.23], [11.61, 3.9, 1.86], [0.99, 10.48, 6.53]], "O": [[10.2, 8.65, 0.8], [2.67, 1.32, 9.22], [8.48, 11.13, 6.0], [5.37, 8.78, 4.16], [11.18, 8.2, 3.42], [11.22, 5.92, 9.43], [2.29, 8.44, 2.97], [2.36, 10.9, 11.15], [3.21, 4.53, 3.97], [2.14, 10.97, 4.93], [2.4, 7.01, 8.81], [6.55, 8.33, 0.53], [8.97, 6.75, 5.28], [9.79, 8.1, 7.7], [0.48, 8.81, 5.75], [11.18, 0.72, 11.56], [7.9, 4.47, 3.75], [8.32, 2.34, 5.59], [5.3, 10.58, 10.08], [10.26, 4.06, 0.36], [8.73, 4.61, 7.44], [8.27, 9.24, 3.35], [2.87, 1.62, 3.16], [10.97, 2.52, 5.94], [4.97, 0.71, 5.0], [7.84, 0.92, 3.08], [7.93, 2.05, 11.56], [5.48, 3.49, 5.4], [8.13, 6.49, 9.8], [5.23, 7.52, 8.26], [8.47, 1.21, 8.18], [5.69, 4.63, 8.67], [4.9, 10.84, 2.34], [1.4, 3.39, 0.51], [5.89, 6.38, 5.76], [11.0, 2.58, 9.35], [3.87, 5.06, 11.2], [0.88, 10.83, 2.16], [5.46, 1.38, 8.31], [0.67, 5.38, 6.26], [2.4, 2.28, 6.08], [11.3, 2.06, 2.56], [0.56, 6.69, 0.89], [11.24, 5.28, 3.19], [7.08, 8.87, 6.31], [3.22, 7.99, 11.51], [4.2, 1.66, 0.14], [5.18, 6.14, 2.7], [8.05, 10.85, 0.66], [5.92, 2.87, 2.46], [2.57, 4.25, 8.83], [0.23, 9.21, 9.93], [3.26, 7.26, 5.86], [6.38, 4.57, 0.18], [8.66, 6.56, 1.78], [10.94, 11.08, 4.33], [4.75, 10.03, 7.06], [2.17, 10.4, 8.02], [11.31, 0.09, 7.24], [8.18, 10.02, 9.64]]}}, "density": {"method": "The volume that VASP's r²SCAN+rVV10 gave after the learned potential's quench.", "known_error": "It was 4% from the measured density (root mean square) in 45 oxide glasses and dense films.", "g_per_cm3": 6.11}, "thermal_conductivity": {"method": "Calculated by the harmonic theory of Allen and Feldman, in r²SCAN+rVV10 without spin, by our plane-wave PAW DFT code. That relaxed the cell's atoms again at its volume, to 0.003 eV/Å, and found its force constants by perturbation theory, at 500 eV and Γ. They were interpolated to 4×4×4 wavevectors, with the long-ranged forces of the Born charges. A mode's diffusivity sums its couplings to the others by the heat flux, and we gave that sum's delta function a Gaussian's standard deviation of 0.89 meV, which is four spacings of the lower half of the modes. The modes have Bose–Einstein statistics, and the structure is frozen at every temperature. Anharmonicity, the long free paths of sound waves, any electrons' heat and a film's interfaces are left out.", "known_error": "It usually reads low, and it failed its check on films. For about 55 bulk oxide glasses at room temperature, it gave a median 0.8 of the measured value, and 0.65 to 1.1 for eight in ten. About a quarter of those were measured as diffusivities, which we multiplied by our own heat capacities. For 19 oxide and nitride films the median was 0.8 too, but that range was 0.5 to 1.6, and it predicted the changes between one laboratory's films no better than assuming none. In–Zn and In–Ga–Zn oxides read 0.45 to 0.75, and no oxide of Hf or Zr could be checked. Other temperatures are nearly unchecked, and the cold values can be much lower still, as Si₃N₄'s was at 100 K.", "cautions": ["Some of these results are doubtful; see the notes after them."], "at_300_k_w_per_m_k": 0.771, "along_x_y_and_z_at_300_k_w_per_m_k": [0.745, 0.781, 0.788], "by_temperature_w_per_m_k": {"100 K": 0.429, "150 K": 0.571, "200 K": 0.666, "250 K": 0.729, "300 K": 0.771, "400 K": 0.821, "500 K": 0.847, "600 K": 0.862}, "notes_on_the_results": {"cautions": ["In this cell, some interpolated modes away from Γ are imaginary, and are left out."]}}, "dielectric_response": {"method": "Perturbation theory in r²SCAN+rVV10 by our DFT code, on a shifted 2×2×2 mesh, with the ions' part from the harmonic modes at Γ. One soft mode can dominate that part in a cell.", "known_error": "These weren't themselves checked against measurements. In 356 oxide cells both constants were a median 2% above those of a method in VASP, whose static constant erred by about 25% against measured oxides. That one was 1.6 to 1.8 times too high for five of nine films with much La or Zr, and only 0.4 to 0.6 of the four highest measured constants, those of Nb₂O₅, SrTa₂O₆, LaLuO₃ and a bismuth borate.", "electronic_dielectric_constant": 4.1, "static_dielectric_constant": 27.6, "mean_born_charges_e": {"Hf": 4.67, "La": 4.04, "Mg": 1.99, "O": -2.53}}, "run_times": ["r²SCAN+rVV10 relaxation, perturbation theory with a field and Allen–Feldman sums in our DFT code (102 atoms): 842 s on 16 vCPUs (AMD EPYC)."]}